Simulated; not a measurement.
{"formula": "C6H20N3O8P", "space_group": "P2_1", "property": "orbital make-up of the electronic states", "method": {"name": "r²SCAN+rVV10, with Löwdin's projections of the states", "program": "our DFT code", "known_error": "In our tests on 61 crystals, our DFT code and VASP agreed within 0.05 eV on a centre and 1 point on a share nine times in ten, but another choice of orbitals often changes a share by 10 to 60% of itself, and typically moves a centre by 0.1 eV, or by 0.3 for an early metal's d and 0.7 for a metal's p."}, "notes": ["Our DFT code projects the states on free atoms' orbitals, made orthogonal by Löwdin's method, and our own script averages over energy, so counts and shares are approximate.", "A shell's centre is the mean energy of the middle 80% of its filled states, over all its element's atoms, and its marks are the means around their 10% and 90% points. Its count includes its share of the bonds, so a formally empty shell has one too.", "Energies are from the valence-band top, and states are counted down to −12 eV. A shell may have gaps between its marks, so its centre is a mean and needn't be a level. Weight in a distant band can pull a mark far out, and the centre too.", "The shares of the highest filled and the lowest empty state are means over any states that are degenerate with them. Those within 0.3 eV can differ, since a flatter band nearby can outweigh that state.", "The rest of the states lies in shells that aren't named, such as most elements' outer s, or in no orbital, as between the atoms.", "The remaining notes are on the crystal's structure and ground state.", "In a crystal of molecules, the gap in r²SCAN+rVV10 was typically 35 to 45% narrower than by G₀W₀ in our tests."], "caution": "Some of these results are doubtful; see the notes after them.", "structure": {"cell": {"a": 9.177, "b": 7.524, "c": 9.277, "beta": 104.66}, "sites": [["C", "2a", 0.0142, 0, 0.4259], ["C", "2a", 0.0485, 0.0084, 0.291], ["C", "2a", 0.041, 0.4769, 0.864], ["C", "2a", 0.2098, 0.4689, 0.8778], ["C", "2a", 0.2522, 0.0777, 0.4671], ["C", "2a", 0.2774, 0.6424, 0.8429], ["H", "2a", 0.0041, 0.3516, 0.9037], ["H", "2a", 0.0175, 0.5821, 0.9365], ["H", "2a", 0.0537, 0.56, 0.2215], ["H", "2a", 0.0903, 0.4717, 0.5457], ["H", "2a", 0.1498, 0.0465, 0.6497], ["H", "2a", 0.2129, 0.5609, 0.3387], ["H", "2a", 0.2178, 0.69, 0.7322], ["H", "2a", 0.2348, 0.3659, 0.8045], ["H", "2a", 0.2554, 0.0681, 0.2384], ["H", "2a", 0.2399, 0.4864, 0.1103], ["H", "2a", 0.2815, 0.2823, 0.0514], ["H", "2a", 0.3654, 0.1171, 0.5222], ["H", "2a", 0.3962, 0.6227, 0.8452], ["H", "2a", 0.401, 0.4503, 0.0594], ["H", "2a", 0.3881, 0.4421, 0.6034], ["H", "2a", 0.402, 0.6389, 0.557], ["H", "2a", 0.4321, 0.8641, 0.1968], ["H", "2a", 0.4416, 0.3969, 0.4062], ["H", "2a", 0.4644, 0.195, 0.7875], ["H", "2a", 0.4704, 0.8728, 0.7171], ["P", "2a", 0.2815, 0.9757, 0.923], ["O", "2a", 0.1381, 0.0394, 0.8138], ["O", "2a", 0.1613, 0.5857, 0.2356], ["O", "2a", 0.2656, 0.7669, 0.9553], ["O", "2a", 0.3089, 0.0566, 0.0773], ["O", "2a", 0.3494, 0.5266, 0.5213], ["O", "2a", 0.4156, 0.9961, 0.8543], ["O", "2a", 0.4879, 0.2999, 0.7341], ["O", "2a", 0.4838, 0.3073, 0.3517], ["N", "2a", 0.1426, 0.0437, 0.5331], ["N", "2a", 0.1975, 0.0575, 0.3208], ["N", "2a", 0.2866, 0.4187, 0.0334]], "relaxed_in": "r²SCAN+rVV10", "starting_structure": "a measured one from the Crystallography Open Database"}, "values": {"filled_shells": {"C 2p": {"electrons_per_atom": 2.7, "centre_eV": -4.88, "lower_mark_eV": -8.9, "upper_mark_eV": -0.7}, "H 1s": {"electrons_per_atom": 0.5, "centre_eV": -6.1, "lower_mark_eV": -9.1, "upper_mark_eV": -2.7}, "P 3p": {"electrons_per_atom": 1.1, "centre_eV": -4.58, "lower_mark_eV": -7.7, "upper_mark_eV": -2.2}, "O 2p": {"electrons_per_atom": 5.0, "centre_eV": -2.89, "lower_mark_eV": -7.1, "upper_mark_eV": -0.6}, "N 2p": {"electrons_per_atom": 3.7, "centre_eV": -5.95, "lower_mark_eV": -10.1, "upper_mark_eV": -1.9}}, "shares_within_0.3_eV_of_the_valence_band_top_percent": {"O 2p": 55, "C 2p": 38, "N 2p": 3, "H 1s": 3, "the rest": 1}, "shares_within_0.3_eV_of_the_conduction_band_bottom_percent": {"C 2p": 53, "N 2p": 38, "H 1s": 2, "O 2p": 1, "the rest": 7}, "shares_of_the_highest_filled_state_percent": {"C 2p": 80, "O 2p": 12, "H 1s": 5, "N 2p": 3, "the rest": 1}, "shares_of_the_lowest_empty_state_percent": {"C 2p": 53, "N 2p": 37, "H 1s": 3, "O 2p": 1, "the rest": 7}}, "ground_state": {"method": "r²SCAN+rVV10", "program": "our DFT code", "energy_above_hull_meV_per_atom": 103, "magnetic_order": "none"}, "notes_on_the_results": {"notes": ["What a shell has below the lowest energy that is counted, as in the 2s bands of N, O and F, is left out, so its count can be short. That limit may run through a band here, so the marks and centres of N 2p may depend on it."]}, "run_times": {"this_property": ["Our DFT code, r²SCAN+rVV10 single point with density of states (76 atoms, 36 k-points, 392-point k-mesh for the density of states): 5.6 min on 16 vCPUs (AMD EPYC)."]}}